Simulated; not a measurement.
{"formula": "TlBi(SeO4)2", "space_group": "R-3", "property": "refractive index and optical absorption", "method": {"name": "r²SCAN by independent particles, moved to HSE06's gap, without excitons, local fields, phonons or spin–orbit coupling", "program": "dft", "known_error": "In our tests on 54 crystals with direct gaps over 1.2 eV, it missed the refractive index measured below the gap by 3% on average, while Abbe numbers were about a quarter too high, and absorption near the edge was often only half the measured."}, "notes": ["If p, d or f levels of Tl and Bi form a band edge, spin–orbit coupling mixes them, which can shrink the spread between polarisations.", "The onsets share the error of HSE06's gap. In our tests on 56 compounds of Tl, Pb or Bi, HSE06 without spin–orbit coupling missed the measured gap by 0.5 eV on average, and was usually too wide.", "The remaining notes are on the crystal's structure and ground state.", "With spin–orbit coupling a gap in r²SCAN is usually too narrow, so it needn't be nearer the real one than the gap without."], "caution": "Some of these results are doubtful; see the notes after them.", "values": {"refractive_index_at_long_wavelengths": 1.92, "electronic_permittivity": 3.68, "refractive_index_at_589_nm": 1.96, "refractive_index_at_589_nm_by_polarisation": {"across c": 1.96, "along c": 1.98}, "birefringence_at_long_wavelengths": 0.017, "birefringence_at_589_nm": 0.018, "abbe_number": 28, "onset_of_direct_absorption_at_1_per_μm_eV": 4.64, "onset_above_band_gap_eV": 0.04, "onset_of_direct_absorption_at_10_per_μm_eV": 4.96, "direct_absorption_at_589_nm_per_μm": 0, "efficiency_of_an_ideal_solar_cell_0.5_μm_thick_by_direct_absorption_percent": 0.0}, "structure": {"cell": {"a": 5.305, "c": 24.467}, "sites": [["Tl", "3a", 0, 0, 0], ["Bi", "3b", 0, 0, 0.5], ["Se", "6c", 0, 0, 0.2477], ["O", "6c", 0, 0, 0.3139], ["O", "18f", -0.0036, 0.2916, 0.2239]], "relaxed_in": "r²SCAN", "starting_structure": "a calculated one from the Alexandria database"}, "ground_state": {"method": "r²SCAN", "program": "dft", "energy_above_hull_meV_per_atom": 17, "magnetic_order": "none"}, "notes_on_the_results": {"notes": ["Every transition is moved up by 0.84 eV, which makes the least direct gap 4.60 eV, as in HSE06. That is also its band gap.", "The transition across r²SCAN's least direct gap, at Γ, is allowed: its Kane energy 2|p|²/m is 1.59 eV, as a mean over polarisations (0.00 across c and 4.8 along c).", "Some polarisation reaches 1 per μm at 4.60 eV, and at 4.85 eV all of them do, a spread of 0.25 eV. By axis, it is first reached at 4.85 eV across c and 4.60 eV along c.", "Up to 12 eV, the mean ε₂, smoothed by 0.1 eV, has 6 peaks, of which the lowest in energy and the most prominent are 2.8 at 5.3 eV, 5.2 at 6.9 eV, 4.6 at 8.4 eV and 4.0 at 10.2 eV.", "Spin–orbit coupling, which is left out, narrows the least direct gap by 0.59 eV, and may move the onsets by as much.", "The remaining notes are on the crystal's structure and ground state.", "The crystal lies 17 meV per atom above another structure of this formula, one built by analogy with a form of TlBiS₂O₈, in space group C2/c.", "Without spin–orbit coupling, a wide gap in r²SCAN of an oxide of Bi is typically within about 10% of the measured edge of absorption."]}, "run_times": {"this_property": ["HSE06 single point (12 atoms, 32 k-points): 11 s on 16 vCPUs (Intel Xeon).", "r²SCAN single point with independent-particle optics (12 atoms, 81 k-points, 95 bands, k·p interpolation between the k-points): 50 s on 4 vCPUs (Intel Xeon).", "r²SCAN single point with independent-particle optics (12 atoms, 81 k-points, 1 k-point for the optics, 23 empty bands): 12 s on 4 vCPUs (Intel Xeon).", "Together these used 7.1 vCPU-minutes."]}}